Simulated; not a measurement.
{"formula": "Ti3AuO", "space_group": "Pm-3m", "property": "a calculation that gave no result", "of": {"calculation": "magnetocrystalline anisotropy", "settings": {"functional": "r2SCAN", "self-consistent": false}}, "method": {"name": "magnetocrystalline anisotropy, for the crystal as relaxed in r²SCAN", "program": "dft"}, "notes": ["The remaining notes are on the crystal's structure and ground state.", "r²SCAN can give a metal moments that are too large, or that the real one lacks, and can choose the wrong order."], "structure": {"cell": {"a": 4.115}, "sites": [["Ti", "3c", 0, 0.5, 0.5], ["Au", "1a", 0, 0, 0], ["O", "1b", 0.5, 0.5, 0.5]], "relaxed_in": "r²SCAN", "starting_structure": "a calculated one, made by putting other elements into a structure from the Materials Project or the Crystallography Open Database and relaxing it with the learned potential PET-OMat"}, "ground_state": {"method": "r²SCAN", "program": "dft", "energy_above_hull_meV_per_atom": 0, "magnetic_order": "ferromagnetic"}, "notes_on_the_results": {"notes": ["No orbital moments are given, since the spins' response to spin–orbit coupling could not be solved. By its cubic symmetry the crystal has no anisotropy of second order."]}, "run_times": {"this_calculation": ["r²SCAN single point with force-theorem magnetic anisotropy, stopped by an error (5 atoms, 9×9×9 k-mesh, spin-polarised): 7 s on 16 vCPUs (AMD EPYC)."]}}